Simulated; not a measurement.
{"formula": "Ba3MgGe2O8", "space_group": "P-3m1", "property": "dielectric response", "method": {"name": "r²SCAN perturbation theory, at 0 K", "program": "dft", "known_error": "In our tests against measurements, in r²SCAN, electronic permittivities of main-group and closed-shell compounds were typically 4% too high (65 crystals)."}, "notes": ["The indices and the reflectance, at normal incidence, hold well below the gap and above the vibrations, and the polarisability is by Clausius and Mossotti's relation. A single permittivity is a mean over directions, and the single index and the reflectance follow from the mean electronic permittivity. The principal indices are listed lowest first, and the birefringence is their spread.", "Tensors have x along a and y in the plane of a and b, and a Born tensor is that of the atom at its site's listed position, with a row for each direction of the field. An element's sites are numbered in the structure's order.", "The listed frequencies are harmonic, at Γ and transverse, with each degenerate set given once, and a negative one is imaginary. Stability away from Γ wasn't calculated.", "The remaining notes are on the crystal's structure and ground state.", "The gap in r²SCAN is typically 20 to 30% too narrow, by our tests."], "caution": "Some of these results are doubtful; see the notes after them.", "structure": {"cell": {"a": 5.728, "c": 7.385}, "sites": [["Ba", "1a", 0, 0, 0], ["Ba", "2d", "1/3", "2/3", 0.3395], ["Mg", "1b", 0, 0, 0.5], ["Ge", "2d", "1/3", "2/3", 0.7715], ["O", "2d", "1/3", "2/3", 0.0041], ["O", "6i", 0.1689, 0.8311, 0.6773]], "relaxed_in": "r²SCAN", "starting_structure": "a calculated one from the Alexandria database"}, "values": {"static_permittivity": null, "electronic_permittivity": 3.45, "ionic_permittivity": null, "refractive_index": 1.86, "principal_refractive_indices": [1.836, 1.836, 1.898], "birefringence": 0.062, "reflectance_below_the_gap": 0.09, "electronic_polarisability_Å3_per_formula_unit": 22.5, "static_permittivity_tensor": null, "electronic_permittivity_tensor": [[3.37, 0, 0], [0, 3.37, 0], [0, 0, 3.6]], "born_charges_e": [{"site": "Ba1", "mean": 2.71, "tensor": [[2.64, 0, 0], [0, 2.64, 0], [0, 0, 2.84]]}, {"site": "Ba2", "mean": 2.75, "tensor": [[2.6, 0, 0], [0, 2.6, 0], [0, 0, 3.03]]}, {"site": "Mg", "mean": 2.43, "tensor": [[2.44, 0, 0], [0, 2.44, 0], [0, 0, 2.41]]}, {"site": "Ge", "mean": 2.97, "tensor": [[2.85, 0, 0], [0, 2.85, 0], [0, 0, 3.21]]}, {"site": "O1", "mean": -1.98, "tensor": [[-1.5, 0, 0], [0, -1.5, 0], [0, 0, -2.94]]}, {"site": "O2", "mean": -2.1, "tensor": [[-2.28, 0.21, -0.2], [0.21, -2.04, 0.11], [-0.19, 0.11, -1.97]]}], "infrared_active_frequencies_cm-1": [-41, 101, 104, 148, 166, 277, 307, 309, 341, 349, 694, 755, 822], "permittivity_that_each_adds": null, "other_optical_frequencies_cm-1": [90, 103, 139, 153, 153, 191, 216, 309, 359, 415, 673, 786, 801], "highest_polar_longitudinal_frequency_cm-1": 873}, "ground_state": {"method": "r²SCAN", "program": "dft", "energy_above_hull_meV_per_atom": 8, "magnetic_order": "none"}, "notes_on_the_results": {"notes": ["The static permittivity is too unsure to count as a result. A vibration at Γ is imaginary, at 41i cm⁻¹, so in r²SCAN the crystal would distort, unless zero-point motion or heat holds it. The ions' response holds only at a minimum. Moving the atoms along the vibration at 41i cm⁻¹ would lower the space group to Cm or C2, or further, depending on how its components are combined. From the electrons and the real vibrations alone, the static permittivity would be 10.8 in the plane of a and b and 13.5 along c, with a mean of 11.7. That leaves out a polar vibration that came out imaginary or at zero, so a real crystal's value may be far higher for a field along that vibration's dipole.", "The lowest optical vibration's kinetic energy is 52% O and 44% Ba, and the highest one's 90% O.", "By site, the lowest vibration's kinetic energy is 47% O1 and 44% Ba1.", "The structure's symmetry forbids piezoelectricity."]}, "run_times": {"this_property": ["r²SCAN DFPT Γ-point phonons, permittivity and Born charges with their ground state (14 atoms, 48 k-points, further k-points of its own for the field's response): 24 s on 16 vCPUs (Intel Xeon)."]}}